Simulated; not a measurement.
{"material": "Ag on AlGaSb₂(001)", "family": "semiconductors under one contact", "design": {"semiconductor": "AlGaSb2", "face": "(001)", "contact": "Ag"}, "name": "Ag on AlGaSb₂(001)", "semiconductor": "AlGaSb2", "semiconductor_face": "(001)", "contact": "Ag", "contact_structure": "fcc", "contact_space_group": "Fm-3m", "spin": "none, so any magnetic order is left out", "terminating_element": null, "segregated_element": null, "method": "Periodic cells of alternating semiconductor and contact, each with two interfaces and its own orientation of the contact, which takes the strain. The learned potential PET-MAD chose each cell's endings and arrangement. Our DFT code then relaxed all but the semiconductor's middle in r²SCAN (PAW, 480 eV). A barrier joins r²SCAN's Fermi level to the bulk's HSE06 band edges through the electrostatic potential in that middle, with spin–orbit coupling in the valence edge. It and the interface energy are means of the cell's two interfaces. The interface energy is against the bulk semiconductor and the strained contact, whose strain energy is the learned potential's, at the chemical potentials given, which are in the middle of any range that is left free, and against the pure element for any added atoms. That with no reservoir has each cell at the potentials that favour it least, of those that the two crystals allow with the difference between the two mixed elements held as given. A relaxation has settled once its forces are under 0.12 eV/Å and the next step promises under 0.03 eV, or once they are under 0.35 eV/Å and two steps have gained under 0.03 eV.", "check_against_measurements": {"summary": "The calculated electron barriers were compared with 84 published values, for cleanly laid metals and a few silicides on 16 semiconductors, and their difference between two semiconductors under one contact was 0.42 eV off (root mean square), or 0.38 eV without two partly finished cases. Diamond, SiC, GaN and ZnO were then set aside, as their barriers had been 0.6 to 1.2 eV off in separate checks of changing the contact, and on the other eleven it was 0.30 eV off, against 0.58 eV for predicting none, with barriers that were 0.16 eV too low on average, and nearly 0.4 eV on ZnS, ZnTe and CdTe. The difference between two contacts on one III–V crystal was worse than predicting none, and so was that between two nitrides or other such compounds on Si or Ge. On Ge, counting a later comparison, six of the seven contacts that were calculated under 0.35 eV measure 0.49 to 0.60. The ordered alloys, InAs, GaSb, AlSb, AlP, BP, BAs, BeTe, CdSe, the polar faces of CdS, compound contacts on any of these but Si and Ge, hole barriers, interface energies and the effect of changing the face are unchecked.", "properties": {"electron barrier": {"bar": "missed, with an error in a change of 0.42 eV, against a bar of 0.40 and 1.50 for predicting no change, once two partly finished cases are counted", "least_change_taken_as_resolved": "0.45 eV"}}, "failed": {"a barrier's change between two contacts on one III–V crystal": "an error in a change of 0.22 eV, against a bar of 0.40 and 0.17 for predicting no change", "a barrier's change between two nitrides or other such compounds on Si or Ge": "an error in a change of 0.36 eV, against a bar of 0.40 and 0.26 for predicting no change"}}, "notes": ["every interface is clean and at 0 K; the search lets the outer 3 to 4 Å of each crystal mix, which for a reactive metal can take up most or all of the contact, as that may be only 11 Å thick", "the search is short and can miss the lowest arrangement, and the barriers have no image lowering or band bending", "the k-mesh is shifted to leave out the zone's centre, so states at a band's very edge aren't sampled; a negative barrier means that the Fermi level lies in the band, and its size is rough", "VASP supplied the band edges' small steps from the k-mesh to the true extrema, and the spin–orbit shift", "the two mixed elements' chemical potentials differ as the energies of formation of AlSb and GaSb do, or as nearly as the contact allows", "AlGaSb₂ is an ordered crystal, which stands for the alloy with equal parts", "a parent compound's calculated gap is 0.2 to 0.4 eV too narrow, so this crystal's is probably narrower than the real alloy's"], "caution": "Some of these results are doubtful; see the notes after them.", "electron_barrier_eV": 0.54, "hole_barrier_eV": 0.3, "hse06_band_gap_eV": 0.85, "interface_energy_J_per_m2": 0.68, "interface_energy_with_no_reservoir_J_per_m2": 0.74, "values_are": "means over the cells", "cells_without_a_result": 0, "barrier_standard_error_eV": 0.07, "barrier_standard_error_is": "from the 0.14 eV by which such a contact's cells usually scatter", "chemical_potentials_against_the_elements_eV": {"Al": -0.3, "Ga": -0.23, "Sb": -0.23, "Ag": 0.0}, "cells": [{"contact_face": "(110)", "contact_strains_percent": [6.2, 0.1], "area_angstrom2": 76.0, "formula": "Ag54Al20Ga16Sb36", "electron_barrier_eV": 0.52, "hole_barrier_eV": 0.33, "interface_energy_J_per_m2": 0.61, "k_mesh": [4, 4, 1], "largest_force_eV_per_angstrom": 0.029, "relaxation_settled": true, "thickest_mixed_layer_angstrom": 0.0, "contact_atoms": 54, "contact_atoms_over_3.6_angstrom_from_the_semiconductors": 30, "structure_from_the_learned_potential": {"lattice_angstrom": [[8.716, 0.0, 0.0], [0.0, 8.716, 0.0], [-0.01, 2.44, 40.28]], "species": ["Ag", "Ag", "Ag", "Ag", "Ag", "Ag", "Ag", "Ag", "Ag", "Ag", "Ag", "Ag", "Ag", "Ag", "Ag", "Ag", "Ag", "Ag", "Sb", "Sb", "Sb", "Sb", "Al", "Al", "Al", "Al", "Sb", "Sb", "Sb", "Sb", "Ga", "Ga", "Ga", "Ga", "Sb", "Sb", "Sb", "Sb", "Al", "Al", "Al", "Al", "Sb", "Sb", "Sb", "Sb", "Ga", "Ga", "Ga", "Ga", "Sb", "Sb", "Sb", "Sb", "Al", "Al", "Al", "Al", "Sb", "Sb", "Sb", "Sb", "Ga", "Ga", "Ga", "Ga", "Sb", "Sb", "Sb", "Sb", "Al", "Al", "Al", "Al", "Sb", "Sb", "Sb", "Sb", "Ga", "Ga", "Ga", "Ga", "Sb", "Sb", "Sb", "Sb", "Al", "Al", "Al", "Al", "Ag", "Ag", "Ag", "Ag", "Ag", "Ag", "Ag", "Ag", "Ag", "Ag", "Ag", "Ag", "Ag", "Ag", "Ag", "Ag", "Ag", "Ag", "Ag", "Ag", "Ag", "Ag", "Ag", "Ag", "Ag", "Ag", "Ag", "Ag", "Ag", "Ag", "Ag", "Ag", "Ag", "Ag", "Ag", "Ag"], "cartesian_positions_angstrom": [[4.358, 8.621, -16.673], [8.716, 8.622, -16.673], [4.358, 5.742, -16.643], [8.716, 5.742, -16.643], [4.358, 2.792, -16.625], [8.716, 2.793, -16.624], [2.178, 4.265, -15.274], [6.537, 4.266, -15.274], [2.178, 1.367, -15.194], [6.536, 1.367, -15.193], [6.537, 7.169, -15.193], [2.178, 7.169, -15.192], [4.357, 8.63, -13.893], [8.715, 8.628, -13.892], [8.717, 5.705, -13.795], [4.359, 5.707, -13.796], [4.361, 2.837, -13.77], [8.72, 2.835, -13.769], [2.183, 4.356, -12.379], [6.54, 4.356, -12.379], [2.179, 8.72, -12.29], [6.537, 0.004, -12.288], [2.185, 2.196, -10.776], [2.179, 6.52, -10.78], [6.538, 6.52, -10.78], [6.544, 2.196, -10.774], [-0.0, 6.528, -9.23], [0.005, 2.19, -9.226], [4.358, 6.528, -9.231], [4.363, 2.191, -9.226], [-0.0, 0.0, -7.699], [-0.0, 4.36, -7.687], [4.358, 0.0, -7.699], [4.358, 4.361, -7.687], [6.537, 8.716, -6.152], [6.537, 4.358, -6.152], [2.179, 0.0, -6.152], [2.179, 4.358, -6.152], [6.537, 6.537, -4.608], [6.537, 2.179, -4.608], [2.179, 6.537, -4.608], [2.179, 2.179, -4.608], [8.716, 6.537, -3.064], [0.0, 2.179, -3.064], [4.358, 6.537, -3.064], [4.358, 2.179, -3.064], [0.0, 0.0, -1.532], [0.0, 4.358, -1.532], [4.358, 0.0, -1.532], [4.358, 4.358, -1.532], [6.537, 8.716, 0.0], [6.537, 4.358, 0.0], [2.179, 0.0, 0.0], [2.179, 4.358, 0.0], [6.537, 6.537, 1.544], [6.537, 2.179, 1.544], [2.179, 6.537, 1.544], [2.179, 2.179, 1.544], [8.716, 6.537, 3.088], [0.0, 2.179, 3.088], [4.358, 6.537, 3.088], [4.358, 2.179, 3.088], [0.0, 0.0, 4.62], [0.0, 4.358, 4.62], [4.358, 0.0, 4.62], [4.358, 4.358, 4.62], [6.537, 8.716, 6.152], [6.537, 4.358, 6.152], [2.179, 0.0, 6.152], [2.179, 4.358, 6.152], [6.534, 6.535, 7.688], [6.534, 2.182, 7.694], [2.176, 6.535, 7.689], [2.176, 2.182, 7.694], [4.355, 6.519, 9.233], [-0.003, 6.518, 9.233], [4.354, 2.187, 9.243], [-0.005, 2.187, 9.241], [8.711, 8.705, 10.749], [4.353, 8.705, 10.75], [4.358, 4.36, 10.804], [-0.0, 4.359, 10.804], [6.532, -0.002, 12.317], [2.174, 8.714, 12.317], [6.537, 4.344, 12.378], [2.179, 4.344, 12.379], [2.172, 2.138, 13.939], [6.53, 2.138, 13.939], [6.527, 6.563, 13.935], [2.17, 6.563, 13.936], [4.347, 8.148, 15.01], [8.704, 8.146, 15.012], [8.706, 5.294, 15.083], [4.348, 5.297, 15.085], [4.349, 2.352, 15.296], [8.708, 2.351, 15.296], [6.528, 3.82, 16.467], [2.17, 3.82, 16.467], [2.169, 0.895, 16.48], [6.527, 0.895, 16.481], [6.527, 6.72, 16.536], [2.168, 6.72, 16.536], [4.349, 8.182, 17.917], [8.707, 8.183, 17.919], [8.706, 5.24, 17.946], [4.348, 5.24, 17.947], [4.347, 2.36, 18.05], [8.705, 2.36, 18.051], [2.168, 6.712, 19.362], [6.526, 6.712, 19.362], [2.168, 0.89, 19.362], [6.526, 0.89, 19.362], [2.168, 3.814, 19.371], [6.526, 3.814, 19.371], [8.705, 8.162, 20.783], [4.347, 8.162, 20.782], [8.705, 2.35, 20.82], [4.347, 2.35, 20.82], [8.705, 5.256, 20.797], [4.347, 5.256, 20.797], [6.526, 0.891, 22.22], [2.168, 0.891, 22.22], [6.527, 3.805, 22.23], [2.168, 3.806, 22.23], [6.526, 6.707, 22.209], [2.168, 6.707, 22.209]]}, "structure_relaxed_in_r2scan": {"lattice_angstrom": [[8.716, 0.0, 0.0], [0.0, 8.716, 0.0], [-0.011, 2.388, 40.262]], "species": ["Ag", "Ag", "Ag", "Ag", "Ag", "Ag", "Ag", "Ag", "Ag", "Ag", "Ag", "Ag", "Ag", "Ag", "Ag", "Ag", "Ag", "Ag", "Sb", "Sb", "Sb", "Sb", "Al", "Al", "Al", "Al", "Sb", "Sb", "Sb", "Sb", "Ga", "Ga", "Ga", "Ga", "Sb", "Sb", "Sb", "Sb", "Al", "Al", "Al", "Al", "Sb", "Sb", "Sb", "Sb", "Ga", "Ga", "Ga", "Ga", "Sb", "Sb", "Sb", "Sb", "Al", "Al", "Al", "Al", "Sb", "Sb", "Sb", "Sb", "Ga", "Ga", "Ga", "Ga", "Sb", "Sb", "Sb", "Sb", "Al", "Al", "Al", "Al", "Sb", "Sb", "Sb", "Sb", "Ga", "Ga", "Ga", "Ga", "Sb", "Sb", "Sb", "Sb", "Al", "Al", "Al", "Al", "Ag", "Ag", "Ag", "Ag", "Ag", "Ag", "Ag", "Ag", "Ag", "Ag", "Ag", "Ag", "Ag", "Ag", "Ag", "Ag", "Ag", "Ag", "Ag", "Ag", "Ag", "Ag", "Ag", "Ag", "Ag", "Ag", "Ag", "Ag", "Ag", "Ag", "Ag", "Ag", "Ag", "Ag", "Ag", "Ag"], "cartesian_positions_angstrom": [[4.358, 8.648, -16.662], [8.717, 8.648, -16.662], [4.358, 5.765, -16.624], [8.717, 5.765, -16.624], [4.358, 2.815, -16.612], [8.716, 2.815, -16.612], [2.179, 4.285, -15.246], [6.538, 4.286, -15.246], [2.179, 1.39, -15.182], [6.537, 1.39, -15.182], [6.538, 7.181, -15.19], [2.179, 7.181, -15.19], [4.358, 8.648, -13.906], [8.716, 8.647, -13.906], [8.717, 5.728, -13.79], [4.359, 5.729, -13.79], [4.359, 2.842, -13.776], [8.717, 2.842, -13.776], [2.18, 4.335, -12.389], [6.538, 4.335, -12.389], [2.179, 8.696, -12.31], [6.537, -0.02, -12.31], [2.181, 2.18, -10.789], [2.179, 6.499, -10.791], [6.538, 6.499, -10.791], [6.539, 2.18, -10.789], [0.0, 6.521, -9.231], [0.002, 2.177, -9.23], [4.358, 6.521, -9.231], [4.36, 2.177, -9.23], [-0.0, -0.008, -7.697], [0.0, 4.351, -7.688], [4.358, -0.008, -7.697], [4.358, 4.352, -7.688], [6.537, 8.716, -6.152], [6.537, 4.358, -6.152], [2.179, 0.0, -6.152], [2.179, 4.358, -6.152], [6.537, 6.537, -4.608], [6.537, 2.179, -4.608], [2.179, 6.537, -4.608], [2.179, 2.179, -4.608], [8.716, 6.537, -3.064], [0.0, 2.179, -3.064], [4.358, 6.537, -3.064], [4.358, 2.179, -3.064], [0.0, 0.0, -1.532], [0.0, 4.358, -1.532], [4.358, 0.0, -1.532], [4.358, 4.358, -1.532], [6.537, 8.716, 0.0], [6.537, 4.358, 0.0], [2.179, 0.0, 0.0], [2.179, 4.358, 0.0], [6.537, 6.537, 1.544], [6.537, 2.179, 1.544], [2.179, 6.537, 1.544], [2.179, 2.179, 1.544], [8.716, 6.537, 3.088], [0.0, 2.179, 3.088], [4.358, 6.537, 3.088], [4.358, 2.179, 3.088], [0.0, 0.0, 4.62], [0.0, 4.358, 4.62], [4.358, 0.0, 4.62], [4.358, 4.358, 4.62], [6.537, 8.716, 6.152], [6.537, 4.358, 6.152], [2.179, 0.0, 6.152], [2.179, 4.358, 6.152], [6.535, 6.535, 7.692], [6.535, 2.18, 7.694], [2.177, 6.535, 7.692], [2.177, 2.18, 7.693], [4.355, 6.526, 9.236], [-0.003, 6.525, 9.236], [4.355, 2.183, 9.238], [-0.003, 2.183, 9.238], [8.711, 8.709, 10.741], [4.353, 8.71, 10.741], [4.354, 4.357, 10.774], [-0.004, 4.356, 10.775], [6.532, -0.01, 12.308], [2.174, 8.706, 12.308], [6.533, 4.352, 12.344], [2.175, 4.352, 12.344], [2.17, 2.148, 13.932], [6.529, 2.148, 13.932], [6.528, 6.551, 13.938], [2.17, 6.551, 13.938], [4.348, 8.145, 15.047], [8.706, 8.144, 15.048], [8.707, 5.319, 15.14], [4.349, 5.321, 15.141], [4.349, 2.361, 15.316], [8.708, 2.36, 15.317], [6.527, 3.822, 16.515], [2.169, 3.822, 16.515], [2.169, 0.908, 16.519], [6.527, 0.908, 16.519], [6.527, 6.73, 16.562], [2.168, 6.73, 16.562], [4.347, 8.181, 17.961], [8.706, 8.181, 17.962], [8.705, 5.244, 17.998], [4.347, 5.244, 17.999], [4.346, 2.364, 18.092], [8.705, 2.364, 18.092], [2.167, 6.711, 19.379], [6.526, 6.711, 19.379], [2.167, 0.886, 19.385], [6.526, 0.886, 19.385], [2.167, 3.811, 19.406], [6.525, 3.811, 19.406], [8.705, 8.158, 20.805], [4.346, 8.158, 20.805], [8.705, 2.342, 20.843], [4.346, 2.342, 20.843], [8.705, 5.243, 20.822], [4.346, 5.243, 20.822], [6.526, 0.873, 22.228], [2.168, 0.873, 22.228], [6.526, 3.791, 22.241], [2.168, 3.792, 22.241], [6.526, 6.692, 22.23], [2.168, 6.692, 22.23]]}}, {"contact_face": "(100)", "contact_strains_percent": [0.1, 0.1], "area_angstrom2": 76.0, "formula": "Ag65Al18Ga16Sb36", "electron_barrier_eV": 0.55, "hole_barrier_eV": 0.3, "interface_energy_J_per_m2": 0.73, "k_mesh": [4, 4, 1], "largest_force_eV_per_angstrom": 0.031, "relaxation_settled": true, "thickest_mixed_layer_angstrom": 0.0, "contact_atoms": 65, "contact_atoms_over_3.6_angstrom_from_the_semiconductors": 46, "structure_from_the_learned_potential": {"lattice_angstrom": [[8.716, 0.0, 0.0], [0.0, 8.716, 0.0], [-0.011, -2.291, 41.892]], "species": ["Ag", "Ag", "Ag", "Ag", "Ag", "Ag", "Ag", "Ag", "Ag", "Ag", "Ag", "Ag", "Ag", "Ag", "Ag", "Ag", "Ag", "Ag", "Ag", "Ag", "Sb", "Sb", "Sb", "Sb", "Al", "Al", "Al", "Al", "Sb", "Sb", "Sb", "Sb", "Ga", "Ga", "Ga", "Ga", "Sb", "Sb", "Sb", "Sb", "Al", "Al", "Al", "Al", "Sb", "Sb", "Sb", "Sb", "Ga", "Ga", "Ga", "Ga", "Sb", "Sb", "Sb", "Sb", "Al", "Al", "Al", "Al", "Sb", "Sb", "Sb", "Sb", "Ga", "Ga", "Ga", "Ga", "Sb", "Sb", "Sb", "Sb", "Al", "Al", "Al", "Al", "Sb", "Sb", "Sb", "Sb", "Ga", "Ga", "Ga", "Ga", "Sb", "Sb", "Sb", "Sb", "Al", "Al", "Ag", "Ag", "Ag", "Ag", "Ag", "Ag", "Ag", "Ag", "Ag", "Ag", "Ag", "Ag", "Ag", "Ag", "Ag", "Ag", "Ag", "Ag", "Ag", "Ag", "Ag", "Ag", "Ag", "Ag", "Ag", "Ag", "Ag", "Ag", "Ag", "Ag", "Ag", "Ag", "Ag", "Ag", "Ag", "Ag", "Ag", "Ag", "Ag", "Ag", "Ag", "Ag", "Ag", "Ag", "Ag"], "cartesian_positions_angstrom": [[8.716, 3.006, -16.734], [2.912, 0.112, -16.739], [8.716, 0.116, -16.733], [5.804, 0.113, -16.738], [8.716, 5.956, -16.725], [2.934, 3.006, -16.709], [5.783, 3.007, -16.708], [5.782, 5.932, -16.698], [2.936, 5.932, -16.698], [7.289, 4.495, -14.746], [1.426, 4.493, -14.749], [1.464, 1.598, -14.669], [7.251, 1.598, -14.669], [1.445, 7.348, -14.656], [7.272, 7.35, -14.657], [4.358, 1.541, -14.625], [4.359, 7.371, -14.61], [4.358, 4.444, -14.546], [8.717, 0.194, -12.634], [8.713, 3.177, -12.612], [2.71, 8.702, -12.384], [6.009, 8.697, -12.382], [2.598, 4.379, -12.273], [6.116, 4.376, -12.271], [6.448, 2.154, -10.824], [2.275, 2.159, -10.822], [6.447, 6.56, -10.778], [2.272, 6.564, -10.779], [0.003, 2.164, -9.334], [8.718, 6.551, -9.332], [4.362, 2.17, -9.151], [4.359, 6.553, -9.126], [-0.001, -0.01, -7.734], [-0.001, 4.361, -7.752], [4.357, 0.01, -7.639], [4.357, 4.355, -7.656], [6.537, 8.716, -6.152], [6.537, 4.358, -6.152], [2.179, 0.0, -6.152], [2.179, 4.358, -6.152], [6.537, 6.537, -4.608], [6.537, 2.179, -4.608], [2.179, 6.537, -4.608], [2.179, 2.179, -4.608], [8.716, 6.537, -3.064], [0.0, 2.179, -3.064], [4.358, 6.537, -3.064], [4.358, 2.179, -3.064], [0.0, 0.0, -1.532], [0.0, 4.358, -1.532], [4.358, 0.0, -1.532], [4.358, 4.358, -1.532], [6.537, 8.716, 0.0], [6.537, 4.358, 0.0], [2.179, 0.0, 0.0], [2.179, 4.358, 0.0], [6.537, 6.537, 1.544], [6.537, 2.179, 1.544], [2.179, 6.537, 1.544], [2.179, 2.179, 1.544], [8.716, 6.537, 3.088], [0.0, 2.179, 3.088], [4.358, 6.537, 3.088], [4.358, 2.179, 3.088], [0.0, 0.0, 4.62], [0.0, 4.358, 4.62], [4.358, 0.0, 4.62], [4.358, 4.358, 4.62], [6.537, 8.716, 6.152], [6.537, 4.358, 6.152], [2.179, 0.0, 6.152], [2.179, 4.358, 6.152], [6.513, 6.537, 7.717], [6.542, 2.179, 7.664], [2.195, 6.537, 7.717], [2.164, 2.179, 7.663], [4.352, 2.173, 9.164], [8.712, 2.174, 9.185], [8.713, 6.532, 9.248], [4.353, 6.534, 9.325], [8.712, 0.013, 10.755], [8.713, 4.334, 10.756], [4.356, 4.265, 10.811], [4.355, 0.083, 10.814], [6.569, 0.274, 12.354], [2.139, 0.276, 12.354], [6.568, 4.081, 12.355], [2.142, 4.08, 12.357], [2.948, 6.537, 13.126], [5.747, 6.536, 13.132], [7.206, 2.179, 14.614], [1.47, 2.18, 14.621], [4.336, 2.188, 14.849], [1.419, 7.988, 14.902], [1.419, 5.089, 14.902], [7.273, 7.986, 14.904], [7.271, 5.088, 14.904], [4.344, 8.015, 14.974], [4.343, 5.076, 14.979], [8.703, 3.579, 16.849], [8.704, 0.783, 16.847], [5.811, 0.768, 16.919], [8.704, 6.538, 16.917], [5.81, 3.601, 16.922], [2.879, 0.768, 16.922], [2.878, 3.602, 16.925], [5.824, 6.543, 16.976], [2.866, 6.544, 16.977], [1.427, 2.183, 18.987], [1.426, 8.014, 18.978], [1.426, 5.07, 18.978], [7.264, 2.183, 18.986], [7.267, 8.014, 18.976], [7.267, 5.069, 18.977], [4.346, 2.183, 19.007], [4.347, 8.006, 18.983], [4.347, 5.078, 18.984], [8.705, 0.735, 21.061], [8.705, 6.542, 21.035], [8.705, 3.632, 21.062], [5.805, 0.732, 21.047], [5.805, 6.541, 21.026], [5.805, 3.634, 21.048], [2.888, 0.732, 21.048], [2.889, 6.541, 21.026], [2.889, 3.634, 21.048], [7.249, 7.992, 23.102], [7.247, 5.09, 23.101], [7.244, 2.185, 23.13], [4.347, 7.989, 23.08], [4.347, 5.088, 23.089], [4.347, 2.182, 23.108], [1.445, 7.992, 23.102], [1.447, 5.089, 23.101], [1.45, 2.185, 23.13]]}, "structure_relaxed_in_r2scan": {"lattice_angstrom": [[8.716, 0.0, 0.0], [0.0, 8.716, 0.0], [-0.013, -2.28, 41.853]], "species": ["Ag", "Ag", "Ag", "Ag", "Ag", "Ag", "Ag", "Ag", "Ag", "Ag", "Ag", "Ag", "Ag", "Ag", "Ag", "Ag", "Ag", "Ag", "Ag", "Ag", "Sb", "Sb", "Sb", "Sb", "Al", "Al", "Al", "Al", "Sb", "Sb", "Sb", "Sb", "Ga", "Ga", "Ga", "Ga", "Sb", "Sb", "Sb", "Sb", "Al", "Al", "Al", "Al", "Sb", "Sb", "Sb", "Sb", "Ga", "Ga", "Ga", "Ga", "Sb", "Sb", "Sb", "Sb", "Al", "Al", "Al", "Al", "Sb", "Sb", "Sb", "Sb", "Ga", "Ga", "Ga", "Ga", "Sb", "Sb", "Sb", "Sb", "Al", "Al", "Al", "Al", "Sb", "Sb", "Sb", "Sb", "Ga", "Ga", "Ga", "Ga", "Sb", "Sb", "Sb", "Sb", "Al", "Al", "Ag", "Ag", "Ag", "Ag", "Ag", "Ag", "Ag", "Ag", "Ag", "Ag", "Ag", "Ag", "Ag", "Ag", "Ag", "Ag", "Ag", "Ag", "Ag", "Ag", "Ag", "Ag", "Ag", "Ag", "Ag", "Ag", "Ag", "Ag", "Ag", "Ag", "Ag", "Ag", "Ag", "Ag", "Ag", "Ag", "Ag", "Ag", "Ag", "Ag", "Ag", "Ag", "Ag", "Ag", "Ag"], "cartesian_positions_angstrom": [[8.717, 2.989, -16.726], [2.905, 0.114, -16.714], [8.717, 0.119, -16.717], [5.812, 0.114, -16.714], [8.717, 5.954, -16.724], [2.93, 2.994, -16.692], [5.787, 2.995, -16.692], [5.785, 5.933, -16.687], [2.933, 5.933, -16.687], [7.301, 4.49, -14.734], [1.417, 4.489, -14.735], [1.455, 1.597, -14.643], [7.262, 1.597, -14.643], [1.441, 7.346, -14.664], [7.276, 7.347, -14.664], [4.358, 1.553, -14.621], [4.358, 7.362, -14.62], [4.358, 4.452, -14.588], [8.717, 0.098, -12.61], [8.717, 3.2, -12.587], [2.698, 8.72, -12.408], [6.019, 8.718, -12.408], [2.63, 4.375, -12.279], [6.086, 4.373, -12.279], [6.433, 2.161, -10.822], [2.287, 2.163, -10.822], [6.474, 6.568, -10.806], [2.245, 6.57, -10.806], [0.002, 2.17, -9.34], [8.717, 6.55, -9.324], [4.36, 2.168, -9.136], [4.359, 6.565, -9.164], [0.0, -0.006, -7.729], [0.0, 4.36, -7.742], [4.358, -0.001, -7.642], [4.358, 4.374, -7.667], [6.537, 8.716, -6.152], [6.537, 4.358, -6.152], [2.179, 0.0, -6.152], [2.179, 4.358, -6.152], [6.537, 6.537, -4.608], [6.537, 2.179, -4.608], [2.179, 6.537, -4.608], [2.179, 2.179, -4.608], [8.716, 6.537, -3.064], [0.0, 2.179, -3.064], [4.358, 6.537, -3.064], [4.358, 2.179, -3.064], [0.0, 0.0, -1.532], [0.0, 4.358, -1.532], [4.358, 0.0, -1.532], [4.358, 4.358, -1.532], [6.537, 8.716, 0.0], [6.537, 4.358, 0.0], [2.179, 0.0, 0.0], [2.179, 4.358, 0.0], [6.537, 6.537, 1.544], [6.537, 2.179, 1.544], [2.179, 6.537, 1.544], [2.179, 2.179, 1.544], [8.716, 6.537, 3.088], [0.0, 2.179, 3.088], [4.358, 6.537, 3.088], [4.358, 2.179, 3.088], [0.0, 0.0, 4.62], [0.0, 4.358, 4.62], [4.358, 0.0, 4.62], [4.358, 4.358, 4.62], [6.537, 8.716, 6.152], [6.537, 4.358, 6.152], [2.179, 0.0, 6.152], [2.179, 4.358, 6.152], [6.513, 6.536, 7.728], [6.553, 2.179, 7.676], [2.198, 6.536, 7.728], [2.158, 2.179, 7.676], [4.355, 2.175, 9.175], [8.713, 2.177, 9.23], [8.714, 6.532, 9.259], [4.355, 6.534, 9.347], [8.712, -0.004, 10.775], [8.712, 4.354, 10.784], [4.354, 4.262, 10.828], [4.354, 0.087, 10.828], [6.572, 0.287, 12.369], [2.134, 0.29, 12.37], [6.568, 4.068, 12.377], [2.139, 4.065, 12.378], [2.936, 6.539, 13.13], [5.762, 6.539, 13.131], [7.214, 2.181, 14.65], [1.47, 2.181, 14.653], [4.342, 2.183, 14.881], [1.428, 7.989, 14.923], [1.426, 5.095, 14.924], [7.265, 7.989, 14.925], [7.266, 5.094, 14.926], [4.346, 8.001, 14.985], [4.346, 5.089, 14.986], [8.703, 3.574, 16.854], [8.704, 0.794, 16.852], [5.814, 0.769, 16.925], [8.704, 6.541, 16.93], [5.812, 3.601, 16.928], [2.876, 0.768, 16.926], [2.877, 3.602, 16.929], [5.83, 6.543, 16.981], [2.862, 6.544, 16.981], [1.436, 2.186, 18.998], [1.422, 8.018, 18.97], [1.421, 5.068, 18.974], [7.254, 2.185, 18.998], [7.27, 8.018, 18.969], [7.27, 5.068, 18.973], [4.345, 2.184, 19.022], [4.346, 8.014, 18.968], [4.346, 5.075, 18.968], [8.704, 0.741, 21.063], [8.704, 6.546, 21.025], [8.704, 3.63, 21.065], [5.805, 0.73, 21.051], [5.803, 6.544, 21.005], [5.801, 3.642, 21.054], [2.886, 0.729, 21.051], [2.889, 6.544, 21.005], [2.89, 3.642, 21.055], [7.245, 7.998, 23.086], [7.245, 5.092, 23.088], [7.243, 2.19, 23.127], [4.346, 7.993, 23.073], [4.346, 5.096, 23.086], [4.346, 2.184, 23.112], [1.446, 7.998, 23.086], [1.446, 5.091, 23.088], [1.448, 2.19, 23.127]]}}, {"contact_face": "(100)", "contact_strains_percent": [6.2, 6.2], "area_angstrom2": 38.0, "formula": "Ag28Al8Ga8Sb18", "electron_barrier_eV": 0.51, "hole_barrier_eV": 0.34, "interface_energy_J_per_m2": 0.64, "k_mesh": [4, 4, 1], "largest_force_eV_per_angstrom": 0.021, "relaxation_settled": true, "thickest_mixed_layer_angstrom": 0.0, "contact_atoms": 28, "contact_atoms_over_3.6_angstrom_from_the_semiconductors": 20, "structure_from_the_learned_potential": {"lattice_angstrom": [[4.358, 4.358, 0.0], [-4.358, 4.358, 0.0], [0.001, -0.031, 39.703]], "species": ["Ag", "Ag", "Ag", "Ag", "Ag", "Ag", "Ag", "Ag", "Sb", "Sb", "Al", "Al", "Sb", "Sb", "Ga", "Ga", "Sb", "Sb", "Al", "Al", "Sb", "Sb", "Ga", "Ga", "Sb", "Sb", "Al", "Al", "Sb", "Sb", "Ga", "Ga", "Sb", "Sb", "Al", "Al", "Sb", "Sb", "Ga", "Ga", "Sb", "Sb", "Ag", "Ag", "Ag", "Ag", "Ag", "Ag", "Ag", "Ag", "Ag", "Ag", "Ag", "Ag", "Ag", "Ag", "Ag", "Ag", "Ag", "Ag", "Ag", "Ag"], "cartesian_positions_angstrom": [[0.004, 6.545, -16.099], [0.005, 2.188, -16.096], [2.181, 4.368, -16.075], [-2.176, 4.37, -16.076], [-2.176, 2.188, -14.253], [-2.174, 6.546, -14.252], [0.001, 8.72, -14.09], [0.0, 4.362, -14.09], [-2.177, 4.362, -12.317], [2.182, 4.362, -12.317], [-2.177, 6.541, -10.768], [2.182, 6.541, -10.768], [0.002, 2.181, -9.227], [0.002, 6.539, -9.227], [-0.001, 0.001, -7.689], [-0.001, 4.36, -7.689], [2.179, 4.358, -6.152], [-2.179, 4.358, -6.152], [2.179, 2.179, -4.608], [2.179, 6.537, -4.608], [0.0, 6.537, -3.064], [0.0, 2.179, -3.064], [0.0, 0.0, -1.532], [0.0, 4.358, -1.532], [2.179, 4.358, 0.0], [-2.179, 4.358, 0.0], [2.179, 2.179, 1.544], [2.179, 6.537, 1.544], [0.0, 6.537, 3.088], [0.0, 2.179, 3.088], [0.0, 0.0, 4.62], [0.0, 4.358, 4.62], [2.179, 4.358, 6.152], [-2.179, 4.358, 6.152], [2.174, 2.179, 7.686], [2.176, 6.537, 7.686], [-0.005, 6.531, 9.232], [-0.004, 2.172, 9.233], [-0.005, 8.709, 10.773], [-0.004, 4.351, 10.773], [-2.183, 4.35, 12.348], [2.175, 4.352, 12.346], [2.177, 2.17, 14.098], [2.177, 6.526, 14.102], [-0.001, 4.341, 14.281], [-0.003, 8.701, 14.28], [-2.182, 4.346, 16.094], [-0.003, 6.519, 16.115], [-0.001, 2.163, 16.118], [2.177, 4.345, 16.093], [-0.0, 4.341, 17.987], [-2.177, 6.522, 17.975], [2.178, 6.524, 17.967], [0.002, 8.697, 17.986], [0.0, 2.16, 19.858], [-2.178, 4.34, 19.861], [2.182, 4.344, 19.858], [0.005, 6.519, 19.862], [0.003, 8.698, 21.75], [2.184, 6.519, 21.737], [-2.176, 6.52, 21.732], [0.004, 4.337, 21.748]]}, "structure_relaxed_in_r2scan": {"lattice_angstrom": [[4.358, 4.358, 0.0], [-4.358, 4.358, 0.0], [-0.001, -0.024, 39.683]], "species": ["Ag", "Ag", "Ag", "Ag", "Ag", "Ag", "Ag", "Ag", "Sb", "Sb", "Al", "Al", "Sb", "Sb", "Ga", "Ga", "Sb", "Sb", "Al", "Al", "Sb", "Sb", "Ga", "Ga", "Sb", "Sb", "Al", "Al", "Sb", "Sb", "Ga", "Ga", "Sb", "Sb", "Al", "Al", "Sb", "Sb", "Ga", "Ga", "Sb", "Sb", "Ag", "Ag", "Ag", "Ag", "Ag", "Ag", "Ag", "Ag", "Ag", "Ag", "Ag", "Ag", "Ag", "Ag", "Ag", "Ag", "Ag", "Ag", "Ag", "Ag"], "cartesian_positions_angstrom": [[0.002, 6.544, -16.117], [0.003, 2.186, -16.116], [2.181, 4.365, -16.093], [-2.177, 4.366, -16.094], [-2.177, 2.186, -14.304], [-2.176, 6.544, -14.302], [0.002, 8.722, -14.117], [0.002, 4.364, -14.117], [-2.178, 4.362, -12.282], [2.181, 4.363, -12.282], [-2.178, 6.542, -10.734], [2.18, 6.542, -10.734], [0.001, 2.181, -9.197], [0.0, 6.539, -9.197], [0.0, 0.002, -7.676], [0.0, 4.36, -7.676], [2.179, 4.358, -6.152], [-2.179, 4.358, -6.152], [2.179, 2.179, -4.608], [2.179, 6.537, -4.608], [0.0, 6.537, -3.064], [0.0, 2.179, -3.064], [0.0, 0.0, -1.532], [0.0, 4.358, -1.532], [2.179, 4.358, 0.0], [-2.179, 4.358, 0.0], [2.179, 2.179, 1.544], [2.179, 6.537, 1.544], [0.0, 6.537, 3.088], [0.0, 2.179, 3.088], [0.0, 0.0, 4.62], [0.0, 4.358, 4.62], [2.179, 4.358, 6.152], [-2.179, 4.358, 6.152], [2.178, 2.178, 7.684], [2.178, 6.537, 7.684], [-0.001, 6.533, 9.213], [-0.001, 2.175, 9.213], [-0.0, 8.711, 10.752], [-0.001, 4.353, 10.752], [-2.18, 4.349, 12.314], [2.178, 4.35, 12.313], [2.179, 2.168, 14.128], [2.179, 6.526, 14.13], [-0.0, 4.343, 14.329], [-0.0, 8.702, 14.33], [-2.179, 4.346, 16.116], [-0.0, 6.522, 16.136], [0.001, 2.164, 16.137], [2.179, 4.344, 16.117], [0.001, 4.343, 17.998], [-2.178, 6.522, 17.99], [2.18, 6.523, 17.988], [0.001, 8.7, 17.997], [0.001, 2.162, 19.857], [-2.178, 4.342, 19.86], [2.181, 4.343, 19.86], [0.002, 6.521, 19.858], [0.001, 8.7, 21.717], [2.181, 6.521, 21.711], [-2.178, 6.521, 21.71], [0.002, 4.341, 21.716]]}}, {"contact_face": "(100)", "contact_strains_percent": [-5.1, -5.1], "area_angstrom2": 38.0, "formula": "Ag33Al8Ga8Sb18", "electron_barrier_eV": 0.6, "hole_barrier_eV": 0.25, "interface_energy_J_per_m2": 0.74, "k_mesh": [4, 4, 1], "largest_force_eV_per_angstrom": 0.033, "relaxation_settled": true, "thickest_mixed_layer_angstrom": 0.0, "contact_atoms": 33, "contact_atoms_over_3.6_angstrom_from_the_semiconductors": 25, "structure_from_the_learned_potential": {"lattice_angstrom": [[4.358, 4.358, 0.0], [-4.358, 4.358, 0.0], [-0.867, -2.624, 41.35]], "species": ["Ag", "Ag", "Ag", "Ag", "Ag", "Ag", "Ag", "Ag", "Ag", "Sb", "Sb", "Al", "Al", "Sb", "Sb", "Ga", "Ga", "Sb", "Sb", "Al", "Al", "Sb", "Sb", "Ga", "Ga", "Sb", "Sb", "Al", "Al", "Sb", "Sb", "Ga", "Ga", "Sb", "Sb", "Al", "Al", "Sb", "Sb", "Ga", "Ga", "Sb", "Sb", "Ag", "Ag", "Ag", "Ag", "Ag", "Ag", "Ag", "Ag", "Ag", "Ag", "Ag", "Ag", "Ag", "Ag", "Ag", "Ag", "Ag", "Ag", "Ag", "Ag", "Ag", "Ag", "Ag", "Ag"], "cartesian_positions_angstrom": [[0.432, 7.835, -16.308], [-0.444, 5.25, -16.309], [1.276, 1.746, -16.268], [-1.286, 2.622, -16.265], [2.174, 4.365, -16.131], [-1.434, 6.71, -14.098], [1.42, 6.375, -14.095], [-0.122, 0.685, -13.989], [0.119, 3.681, -13.993], [-2.178, 4.358, -12.47], [2.18, 4.361, -12.188], [-2.168, 6.457, -10.774], [-2.186, 2.261, -10.77], [0.004, 2.18, -9.235], [0.001, 6.538, -9.221], [-0.011, 0.005, -7.691], [0.01, 4.355, -7.692], [2.179, 4.358, -6.152], [-2.179, 4.358, -6.152], [2.179, 2.179, -4.608], [2.179, 6.537, -4.608], [0.0, 6.537, -3.064], [0.0, 2.179, -3.064], [0.0, 0.0, -1.532], [0.0, 4.358, -1.532], [2.179, 4.358, 0.0], [-2.179, 4.358, 0.0], [2.179, 2.179, 1.544], [2.179, 6.537, 1.544], [0.0, 6.537, 3.088], [0.0, 2.179, 3.088], [0.0, 0.0, 4.62], [0.0, 4.358, 4.62], [2.179, 4.358, 6.152], [-2.179, 4.358, 6.152], [2.184, 2.188, 7.691], [2.166, 6.528, 7.691], [-0.005, 2.176, 9.221], [-0.005, 6.532, 9.25], [-4.28, 4.37, 10.773], [-0.086, 4.337, 10.778], [2.176, 4.345, 12.231], [-2.186, 4.346, 12.497], [-1.504, 6.64, 14.011], [1.491, 6.406, 14.012], [-0.168, 0.755, 14.126], [0.16, 3.603, 14.132], [2.176, 4.354, 16.15], [0.434, 7.816, 16.288], [-0.442, 5.252, 16.295], [-1.301, 2.614, 16.337], [1.291, 1.736, 16.339], [0.438, 3.497, 18.49], [-0.447, 0.854, 18.489], [-1.318, 6.974, 18.481], [-2.183, 4.354, 18.489], [1.311, 6.093, 18.483], [-1.309, 2.612, 20.687], [2.179, 4.354, 20.691], [1.303, 1.74, 20.682], [0.43, 7.839, 20.687], [-0.438, 5.227, 20.688], [1.306, 6.098, 22.889], [0.448, 3.476, 22.884], [-0.433, 0.875, 22.892], [-1.314, 6.961, 22.893], [-2.194, 4.361, 22.881]]}, "structure_relaxed_in_r2scan": {"lattice_angstrom": [[4.358, 4.358, 0.0], [-4.358, 4.358, 0.0], [-0.797, -2.645, 41.47]], "species": ["Ag", "Ag", "Ag", "Ag", "Ag", "Ag", "Ag", "Ag", "Ag", "Sb", "Sb", "Al", "Al", "Sb", "Sb", "Ga", "Ga", "Sb", "Sb", "Al", "Al", "Sb", "Sb", "Ga", "Ga", "Sb", "Sb", "Al", "Al", "Sb", "Sb", "Ga", "Ga", "Sb", "Sb", "Al", "Al", "Sb", "Sb", "Ga", "Ga", "Sb", "Sb", "Ag", "Ag", "Ag", "Ag", "Ag", "Ag", "Ag", "Ag", "Ag", "Ag", "Ag", "Ag", "Ag", "Ag", "Ag", "Ag", "Ag", "Ag", "Ag", "Ag", "Ag", "Ag", "Ag", "Ag"], "cartesian_positions_angstrom": [[0.409, 7.838, -16.358], [-0.466, 5.248, -16.353], [1.251, 1.758, -16.317], [-1.306, 2.62, -16.31], [2.154, 4.369, -16.158], [-1.439, 6.722, -14.147], [1.388, 6.356, -14.151], [-0.114, 0.664, -14.017], [0.128, 3.693, -14.021], [-2.167, 4.343, -12.408], [2.19, 4.364, -12.157], [-2.158, 6.462, -10.736], [-2.178, 2.251, -10.717], [0.012, 2.176, -9.196], [0.006, 6.535, -9.179], [-0.007, 0.003, -7.671], [0.01, 4.352, -7.672], [2.179, 4.358, -6.152], [-2.179, 4.358, -6.152], [2.179, 2.179, -4.608], [2.179, 6.537, -4.608], [0.0, 6.537, -3.064], [0.0, 2.179, -3.064], [0.0, 0.0, -1.532], [0.0, 4.358, -1.532], [2.179, 4.358, 0.0], [-2.179, 4.358, 0.0], [2.179, 2.179, 1.544], [2.179, 6.537, 1.544], [0.0, 6.537, 3.088], [0.0, 2.179, 3.088], [0.0, 0.0, 4.62], [0.0, 4.358, 4.62], [2.179, 4.358, 6.152], [-2.179, 4.358, 6.152], [2.169, 2.187, 7.678], [2.158, 6.53, 7.676], [-0.02, 2.179, 9.191], [-0.017, 6.538, 9.21], [-4.302, 4.37, 10.733], [-0.095, 4.35, 10.729], [2.152, 4.355, 12.172], [-2.202, 4.358, 12.414], [-1.501, 6.651, 13.99], [1.496, 6.419, 13.993], [-0.202, 0.765, 14.156], [0.174, 3.595, 14.17], [2.174, 4.355, 16.148], [0.431, 7.812, 16.297], [-0.438, 5.264, 16.302], [-1.304, 2.608, 16.345], [1.29, 1.738, 16.337], [0.442, 3.5, 18.498], [-0.443, 0.854, 18.5], [-1.315, 6.968, 18.496], [-2.184, 4.355, 18.498], [1.314, 6.098, 18.518], [-1.292, 2.606, 20.716], [2.192, 4.348, 20.732], [1.313, 1.739, 20.714], [0.44, 7.838, 20.726], [-0.427, 5.224, 20.717], [1.337, 6.088, 22.947], [0.473, 3.473, 22.941], [-0.405, 0.866, 22.954], [-1.287, 6.949, 22.953], [-2.166, 4.346, 22.923]]}}], "notes_on_the_results": {"notes": ["in cells 3 and 4 the two interfaces together are rich in the semiconductor's anions, as the search could choose among a face's endings and add atoms; a real contact with fewer to draw on could have another barrier", "the search could add or remove atoms at the chemical potentials given, as if from a reservoir, and the interface energy includes what that gained; had the two crystals been their only source, with pure elements left over or the alloy's proportions shifted, the same cells would give 0.74 J/m², or less if those elements reacted in turn", "along (001) this ordered alloy is a stack of pure planes, and the search tried only three of each face's four endings, so which parent compound's layer meets the contact, and a surplus of up to a plane, may come from that limit or from only a slight preference"]}, "run_times": ["structure search with the learned potential PET-MAD, 4 runs (62 to 135 atoms): 365 to 600 s each on 16 vCPUs (AMD EPYC, Intel Xeon).", "r²SCAN relaxation in our DFT code, 4 runs (62 to 135 atoms): 34 to 233 s each on 16 vCPUs (AMD EPYC).", "r²SCAN single point in our DFT code (126 atoms): 2,483 s on 16 vCPUs (AMD EPYC).", "r²SCAN single point in our DFT code (135 atoms): 236 s on 60 vCPUs (AMD EPYC).", "r²SCAN single point in our DFT code, 2 runs (62 to 67 atoms): 65 to 96 s each on 16 vCPUs (AMD EPYC)."]}